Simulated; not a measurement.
{"formula": "KLu2CuS4", "space_group": "Cmcm", "property": "spin–orbit splittings at the band edges", "method": {"name": "r²SCAN with spin–orbit coupling", "program": "dft", "known_error": "In our tests on 11 semiconductors with no atom heavier than tellurium, r²SCAN's split-off energies were typically 5% under the measured ones (in Carrier and Wei, arXiv:cond-mat/0403409), while its gaps are usually too narrow, and its spin splittings have had only one test against measurement (Sakano et al., arXiv:1205.3005)."}, "notes": ["The bands, and so the gap, were made self-consistent with spin–orbit coupling, with no atom moved.", "The crystal has an inversion, which with time reversal keeps every level twofold, so no band's spins are split.", "Coordinates of k are in the reciprocal axes of the conventional cell.", "The remaining notes are on the crystal's structure and ground state.", "r²SCAN puts Cu's and Ag's filled d levels too high, so such a compound's gap is typically 0.6 to 1.1 eV too narrow, and can close."], "values": {"r²SCAN_gap_without_the_coupling_eV": 1.27, "r²SCAN_gap_with_the_coupling_eV": 1.26, "valence_top_at": "Γ", "conduction_bottom_at": "zone-boundary point k = (0, 1, 0)", "valence_spin_splitting_meV": 0, "valence_spin_splitting_coefficient_α_eV_Å": 0, "conduction_spin_splitting_meV": 0, "conduction_spin_splitting_coefficient_α_eV_Å": 0}, "structure": {"cell": {"a": 3.88, "b": 13.219, "c": 13.51}, "sites": [["K", "4c", 0, 0.1103, 0.25], ["Lu", "8f", 0, 0.3659, 0.0633], ["Cu", "4c", 0, 0.8364, 0.25], ["S", "4a", 0, 0, 0], ["S", "4c", 0, 0.4312, 0.25], ["S", "8f", 0, 0.2629, 0.609]], "relaxed_in": "r²SCAN", "starting_structure": "a calculated one, made by putting other elements into a structure from the Materials Project or the Crystallography Open Database and relaxing it with the learned potential PET-OMat"}, "ground_state": {"method": "r²SCAN", "program": "dft", "energy_above_hull_meV_per_atom": 0, "magnetic_order": "none"}, "notes_on_the_results": {"notes": ["Without the coupling, neither edge is a threefold level that lies clear of the other bands, so no split-off energy is given."]}, "run_times": {"this_property": ["r²SCAN+SOC single point with band energies (16 atoms, 24 k-points, with a search for the band edges over many further k-points): 27 s on 16 vCPUs (Intel Xeon)."]}}